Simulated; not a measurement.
{"subject": "Segregation of W to the coincidence interface of Rh(111) with TiN(001)", "series": ["Guests at the coincidence interface of Rh(111) with TiN(001), in which the guest changes", "W at the interfaces of Rh (fcc), in which the other material or the faces that meet changes"], "method": "Plane-wave PAW r²SCAN, at a cutoff of 510 eV, with no spin–orbit coupling, zero-point energy or entropy. The periodic cell has 184 sites and one guest for every 1.00 nm² of the interface, 9.7 Å from its images. Its size is fixed, and its second interface, whose atoms are held, is 13.3 Å away across the Rh. The learned potential PET-MAD proposed forms at the interface from 47 starts. r²SCAN relaxed 7 of those forms, mostly the likeliest to be lowest. The perfect crystal, in a cell of 108 sites, was searched likewise. The starts had the guest both on sites and in holes, and an atom that it replaces goes to the perfect crystal. A guest beside a vacancy wasn't tried, and a large one may lie lower there. Nor was it tried on the sites of the TiN or inside that, where it may lie lower. Relaxations ran to 0.015 eV/Å, looser than the program's default, on 4 k-points with a Gaussian smearing of 0.25 eV. Each energy is a single point on 25 k-points, at a smearing of 0.15 eV, with a search for lower electronic states, extrapolated to no smearing. In those the program solves a few k-points and interpolates to the rest, which isn't its default, and the search's trials take a coarser mesh. The other cells' meshes are about as dense. The other methods are such single points on r²SCAN's lowest structures, scaled to their own volume of Rh: PBEsol (480 eV, lengths × 0.9943) and RPBE (480 eV, lengths × 1.0142). Neighbours are an element's atoms up to 1.25 times as far as its nearest. A segregation energy is a form's energy less that of the guest's lowest form in the perfect crystal, so a negative one means that the interface binds it. Whether the guest would dissolve or precipitate isn't tested.", "known_errors": "In our tests on 6 cases at interfaces, twice the area moved the lowest segregation energy by 0.04 eV on average (8% of the mean size, and at most 0.11 eV), and the change in the work of separation by 0.07 eV on average (8% of the mean size, and at most 0.18 eV). Harder searches on other potentials found a form over 0.05 eV lower, in the bulk or at the interface, in none of 20 random cases, and on the faces in 4 of 20. None of those tests had a compound wire or SiO2. ", "lab_check": "Too few measurements could be compared to pass or fail our segregation energies at interfaces. Against the only one, a loosely measured enthalpy at Al's interface with Al₂O₃, r²SCAN bound the guest too weakly, by 57% of the measured size.", "clean_interface": {"method": "r²SCAN", "surface_cells_of_wire_and_partner": [16, 11], "angle_between_their_shortest_lattice_vectors_deg": 4.3, "wire_strain_percent": 0, "partner_principal_strains_percent": [2.4, -0.8], "wire_thickness_A": 13.3, "partner_thickness_A": 8.7, "wire_atoms_in_a_full_layer": 16, "wire_atoms_added_at_the_interface": 0, "wires_outer_layers": [{"atoms": 16, "spacing_from_the_partners_first_layer_A": 2.33}], "pairs_across_the_interface": {"Rh-N": {"shortest_A": 2.12, "within_2.56_A": {"pairs_per_nm2": 5.0, "mean_A": 2.19}}, "Rh-Ti": {"shortest_A": 2.45, "within_3.62_A": {"pairs_per_nm2": 45.0, "mean_A": 2.95}}}, "work_of_separation_J_m2": 2.17, "work_of_parting_one_layer_within_the_wire_J_m2": 3.82, "found_by": "learned potentials' searches over translations and the number of the wire's atoms, with the lowest forms relaxed in r²SCAN. The orientation and termination were chosen, and the interface was kept sharp."}, "in_the_perfect_crystal": [{"form": "in place of Rh", "r²SCAN": {"site_without_the_guest": {"neighbours": "12 Rh at a mean 2.69 Å", "Voronoi_volume_A3": 13.7}, "guest_to_neighbours_A": {"Rh": [2.67, 2.67, 2.67, 2.67, 2.67, 2.67, 2.67, 2.67, 2.67, 2.67, 2.67, 2.67]}, "guest_Voronoi_volume_A3": 13.5, "largest_move_of_the_host_A": 0.03, "guest_Bader_charge_e": 1.19, "guest_Hirshfeld_moment_muB": 0.0}, "PBEsol": {"guest_Hirshfeld_moment_muB": 0.0}, "RPBE": {"guest_Hirshfeld_moment_muB": 0.0}}], "at_the_interface": [{"form": "in place of Rh, 3.3 Å from the plane", "such_places_per_nm2": 1.0, "r²SCAN": {"site_without_the_guest": {"neighbours": "12 Rh at a mean 2.71 Å", "Voronoi_volume_A3": 14.1}, "guest_to_neighbours_A": {"Rh": [2.61, 2.61, 2.65, 2.66, 2.67, 2.67, 2.68, 2.71, 2.72, 2.73, 2.79, 2.81]}, "guest_Voronoi_volume_A3": 13.8, "largest_move_of_the_host_A": 0.05, "guest_Bader_charge_e": 1.18, "guest_Hirshfeld_moment_muB": 0.0, "segregation_energy_eV": -0.13}, "PBEsol": {"guest_Hirshfeld_moment_muB": 0.0}, "RPBE": {"guest_Hirshfeld_moment_muB": 0.0}}, {"form": "in place of Rh, 3.4 Å from the plane", "such_places_per_nm2": 1.0, "r²SCAN": {"site_without_the_guest": {"neighbours": "12 Rh at a mean 2.70 Å", "Voronoi_volume_A3": 13.8}, "guest_to_neighbours_A": {"Rh": [2.64, 2.64, 2.65, 2.66, 2.67, 2.67, 2.68, 2.68, 2.7, 2.71, 2.71, 2.75]}, "guest_Voronoi_volume_A3": 13.6, "largest_move_of_the_host_A": 0.07, "guest_Bader_charge_e": 1.19, "guest_Hirshfeld_moment_muB": 0.0, "segregation_energy_eV": -0.08}}, {"form": "in place of Rh, 3.2 Å from the plane (the roomiest site)", "such_places_per_nm2": 1.0, "r²SCAN": {"site_without_the_guest": {"neighbours": "12 Rh at a mean 2.73 Å", "Voronoi_volume_A3": 14.4}, "guest_to_neighbours_A": {"Rh": [2.63, 2.64, 2.65, 2.66, 2.66, 2.68, 2.69, 2.74, 2.74, 2.75, 2.77, 2.81]}, "guest_Voronoi_volume_A3": 13.9, "largest_move_of_the_host_A": 0.14, "guest_Bader_charge_e": 1.17, "guest_Hirshfeld_moment_muB": 0.0, "segregation_energy_eV": -0.07}}, {"form": "in place of Rh, 3.4 Å from the plane", "such_places_per_nm2": 1.0, "r²SCAN": {"site_without_the_guest": {"neighbours": "12 Rh at a mean 2.70 Å", "Voronoi_volume_A3": 13.9}, "guest_to_neighbours_A": {"Rh": [2.61, 2.62, 2.63, 2.63, 2.67, 2.68, 2.69, 2.69, 2.7, 2.7, 2.77, 2.83]}, "guest_Voronoi_volume_A3": 13.6, "largest_move_of_the_host_A": 0.05, "guest_Bader_charge_e": 1.18, "guest_Hirshfeld_moment_muB": 0.0, "segregation_energy_eV": -0.04}}, {"form": "in place of Rh, 3.3 Å from the plane", "such_places_per_nm2": 1.0, "r²SCAN": {"site_without_the_guest": {"neighbours": "12 Rh at a mean 2.71 Å", "Voronoi_volume_A3": 14.1}, "guest_to_neighbours_A": {"Rh": [2.62, 2.64, 2.65, 2.65, 2.67, 2.69, 2.69, 2.72, 2.72, 2.73, 2.75, 2.77]}, "guest_Voronoi_volume_A3": 13.8, "largest_move_of_the_host_A": 0.08, "guest_Bader_charge_e": 1.17, "guest_Hirshfeld_moment_muB": 0.0, "segregation_energy_eV": -0.04}}, {"form": "in place of Rh, 3.3 Å from the plane", "such_places_per_nm2": 1.0, "r²SCAN": {"site_without_the_guest": {"neighbours": "12 Rh at a mean 2.72 Å", "Voronoi_volume_A3": 14.2}, "guest_to_neighbours_A": {"Rh": [2.61, 2.63, 2.64, 2.66, 2.68, 2.68, 2.7, 2.72, 2.75, 2.77, 2.77, 2.78]}, "guest_Voronoi_volume_A3": 13.9, "largest_move_of_the_host_A": 0.06, "guest_Bader_charge_e": 1.16, "guest_Hirshfeld_moment_muB": 0.0, "segregation_energy_eV": -0.03}}, {"form": "in place of Rh, 3.4 Å from the plane (the tightest site)", "such_places_per_nm2": 1.0, "r²SCAN": {"site_without_the_guest": {"neighbours": "12 Rh at a mean 2.68 Å", "Voronoi_volume_A3": 13.6}, "guest_to_neighbours_A": {"Rh": [2.64, 2.64, 2.65, 2.66, 2.66, 2.66, 2.67, 2.67, 2.68, 2.7, 2.71, 2.71]}, "guest_Voronoi_volume_A3": 13.5, "largest_move_of_the_host_A": 0.09, "guest_Bader_charge_e": 1.2, "guest_Hirshfeld_moment_muB": 0.0, "segregation_energy_eV": -0.01}}], "lowest_form": {"segregation_energy_eV": {"r²SCAN": -0.13, "PBEsol": -0.18, "RPBE": -0.13}, "agreement": "The methods agree on the sign. In r²SCAN, PBEsol and RPBE the interface binds the guest. They span 0.05 eV, or 28% of the largest."}, "cohesion": {"method": "The cell is parted between its two materials by 13 Å of vacuum, with a dipole correction, and relaxed. The change in the work of separation is the guest's energy on the faces less that in its lowest form at the interface (Rice and Wang's measure), so a positive one strengthens it and a negative one embrittles it. This is ideal brittle parting, with no plasticity, and it matters only as far as the guest gathers there. r²SCAN relaxed 2 of the potential's forms on the faces. The two materials stay joined at the cell's second interface.", "lab_check": "This sort missed its lab check, of the sign of a guest's effect on adhesion. With the guest in the lowest form that counted on either face, r²SCAN (in some cases r²SCAN+rVV10) had the right sign in 12 of 13 cases where it lowers a measured adhesion, and in 6 of 11 where it raises one (3 of 11 before we found values on oxides' faces unsound, and stopped counting them). With the guest kept on the wire's face those were 9 of 13 and 9 of 11. Most of the measurements are loose, and a bare face can be far more reactive than a real one.", "doubts": ["Some of these results are doubtful; see the notes after them."], "with_the_guest_on_the_face_of_the_wire": {"form": "in place of Rh, 2.1 Å beneath the outermost plane of the face of Rh", "r²SCAN": {"site_without_the_guest": {"neighbours": "12 Rh at a mean 2.68 Å", "Voronoi_volume_A3": 13.5}, "guest_to_neighbours_A": {"Rh": [2.59, 2.6, 2.6, 2.65, 2.65, 2.66, 2.66, 2.66, 2.67, 2.73, 2.74, 2.75]}, "guest_Voronoi_volume_A3": 13.3, "largest_move_of_the_host_A": 0.04, "guest_Bader_charge_e": 1.24, "guest_Hirshfeld_moment_muB": 0.03, "change_in_work_function_eV": -0.04, "segregation_energy_eV": -0.34}, "PBEsol": {"guest_Hirshfeld_moment_muB": 0.0}, "RPBE": {"guest_Hirshfeld_moment_muB": 0.0}, "change_in_work_of_separation_eV_per_guest": {"r²SCAN": -0.2, "PBEsol": -0.13, "RPBE": -0.18}, "at_this_coverage": {"r²SCAN": {"J_m2": -0.03, "percent_of_the_clean_work": -1.5}}, "agreement": "The methods agree on the sign. In r²SCAN, PBEsol and RPBE it lowers the work of separation of the interface. They span 0.07 eV, or 35% of the largest."}, "with_the_guest_on_the_face_of_the_other_material": {"form": "added, 1.7 Å beyond the outermost plane of the face of TiN", "r²SCAN": {"guest_to_neighbours_A": {"N": [1.86]}, "largest_move_of_the_host_A": 0.13, "guest_Bader_charge_e": -0.12, "guest_Hirshfeld_moment_muB": 1.41, "change_in_work_function_eV": 0.04, "segregation_energy_eV": 6.32}, "PBEsol": {"guest_Hirshfeld_moment_muB": 0.58}, "RPBE": {"guest_Hirshfeld_moment_muB": 1.06}, "change_in_work_of_separation_eV_per_guest": {"r²SCAN": 6.45, "PBEsol": 6.74, "RPBE": 6.22}, "at_this_coverage": {"r²SCAN": {"J_m2": 1.03, "percent_of_the_clean_work": 47.6}}, "agreement": "The methods agree on the sign. In r²SCAN, PBEsol and RPBE it raises the work of this parting, which isn't the easiest. They span 0.52 eV, or 8% of the largest."}, "notes_on_the_results": {"doubts": ["In r²SCAN, on the faces, the cell without the guest is magnetic, which may be an artefact."]}}, "structure": {"about": "The lowest form at the interface, relaxed in r²SCAN, in Å, from the guest outwards. The interface is normal to z.", "cell": [[-2.687, 9.309, 0.0], [-10.749, 0.0, 0.0], [0.408, 1.382, 21.998]], "atoms": "W 0.00 0.00 0.00; Rh -1.29 -2.27 0.00; Rh 1.40 -0.79 2.06; Rh -2.65 0.03 -0.03; Rh -1.31 2.32 0.04; Rh 2.66 0.03 -0.23; Rh 1.35 -2.31 -0.13; Rh 1.31 2.33 -0.18; Rh -1.32 0.80 -2.23; Rh 0.09 1.54 2.24; Rh 0.00 -1.52 -2.26; Rh 1.31 0.79 -2.34; Rh -1.41 -0.74 2.31; Rh 2.70 1.56 1.97; Rh -2.66 -1.52 -2.28; Rh 2.67 -1.53 -2.37; Rh -0.02 3.12 -2.33; Rh -0.01 -3.10 2.37; Rh -2.78 1.61 2.31; Ti 0.43 -0.89 4.41; Rh 4.02 -0.77 1.96; Rh 2.75 -3.09 1.99; Rh 0.03 -4.60 -0.01; Rh 1.40 3.91 1.98; Rh -2.76 -3.12 2.02; Rh 0.00 4.64 -0.15; Rh 4.03 -2.30 -0.24; Rh -4.02 -2.32 -0.19; Rh -4.10 -0.80 2.03; Rh -4.02 2.35 -0.11; Rh -1.32 -3.85 -2.26; Rh 4.03 2.33 -0.22; N 0.78 1.23 4.44; Rh -4.00 0.81 -2.29; Rh -2.66 3.13 -2.24; Rh 1.33 -3.87 -2.31; Rh -1.29 3.88 2.34; Rh 2.67 3.11 -2.36; Rh -1.30 -0.75 -4.49; Rh 4.03 0.79 -2.37; N -1.64 -0.49 4.47; Rh 0.00 1.56 -4.55; Rh 1.34 -0.77 -4.58; Ti -1.29 1.66 4.45; Ti 2.92 0.73 4.29; N 2.52 -1.33 4.55; Rh -5.37 0.00 -0.21; Rh -2.70 -4.66 -0.17; N 0.06 -3.00 4.48; Rh -2.66 1.59 -4.48; Ti -2.04 -2.59 4.37; Rh 0.03 -3.10 -4.57; Rh 2.68 1.58 -4.56; Ti 1.22 3.30 4.36; Ti -3.76 -0.01 4.36; N -0.92 3.78 4.45; N -3.34 2.06 4.44; Rh 4.04 3.88 2.00; Ti 2.16 -3.43 4.37; Rh -5.41 1.54 2.02; Rh -4.09 3.89 2.05; Rh -2.64 -3.07 -4.45; Rh -4.00 -0.75 -4.46; Rh -4.01 -3.86 -2.35; Rh 4.01 -3.87 -2.36; Rh 5.38 -1.53 -2.36; Rh 4.01 -0.75 -4.54; Rh -1.34 3.90 -4.55; Rh 1.33 3.89 -4.56; Rh 2.68 -3.08 -4.59; N 3.25 2.93 4.55; Ti 4.60 -1.77 4.24; Rh 5.38 -3.09 1.98; N -4.10 -2.15 4.60; N 0.43 -0.89 6.53; Rh -5.36 3.12 -2.33; Ti 0.80 1.23 6.56; N 4.95 0.38 4.57; Ti -3.02 4.20 4.38; Rh 0.00 0.00 -6.79; Ti -1.65 -0.47 6.58; N -1.28 1.65 6.53; Rh 5.38 -4.62 -0.23; Rh -2.65 0.04 -6.62; Rh -3.99 3.91 -4.45; Ti 2.52 -1.31 6.56; Rh -5.37 1.57 -4.49; N 2.88 0.80 6.54; Rh 4.03 3.90 -4.50; Rh -1.32 -2.30 -6.69; Ti 0.06 -3.00 6.58; Rh 1.35 2.36 -6.75; Rh 2.70 0.04 -6.76; Rh -1.36 2.33 -6.78; N 4.23 -3.85 4.57; N -2.02 -2.57 6.56; Rh 1.36 -2.32 -6.83; N 1.17 3.34 6.51; Ti -5.46 2.59 4.35; N -3.72 -0.04 6.54; Ti -0.92 3.78 6.56; Rh 5.35 -3.08 -4.52; Ti -3.37 2.07 6.58; N 2.14 -3.43 6.53; Ti 3.26 2.91 6.56; Ti -4.09 -2.14 6.57; Rh -4.01 -2.31 -6.58; Rh -4.00 2.36 -6.59; Rh 4.02 2.35 -6.68; Rh 4.03 -2.28 -6.77; N 4.59 -1.74 6.58; Rh 0.00 -4.64 -6.78; Ti 4.95 0.39 6.56; N -5.07 4.64 4.59; N -2.99 4.19 6.54; Rh -2.66 -4.63 -6.58; Rh -5.36 0.01 -6.63; Rh 2.70 -4.63 -6.77; Ti 4.24 -3.85 6.55; Ti 6.30 -4.22 4.27; Ti 0.43 -0.85 8.66; N 0.80 1.23 8.68; N -5.43 2.50 6.55; N -1.64 -0.46 8.71; Ti -1.28 1.67 8.64; N 3.61 5.04 6.58; Rh 1.40 0.85 -8.91; N 2.51 -1.31 8.70; Ti 2.88 0.78 8.67; N 0.06 -3.00 8.70; Rh -1.32 0.75 -9.10; Rh 0.02 -1.63 -9.12; Rh -2.69 -1.52 -8.77; Ti -2.01 -2.58 8.71; Ti 1.17 3.33 8.63; Rh 0.05 3.12 -8.91; Ti -3.72 -0.04 8.70; N -0.92 3.78 8.68; Ti -5.07 4.63 6.60; Ti 2.14 -3.41 8.65; N -3.36 2.08 8.72; Rh 2.73 -1.41 -9.10; Rh -4.00 0.80 -8.73; N 3.25 2.91 8.71; Rh 5.36 -4.62 -6.71; Rh -1.42 -3.86 -8.96; N -4.09 -2.17 8.75; Rh -2.73 3.09 -9.07; Rh 4.14 0.85 -9.04; Rh 1.38 -3.96 -9.07; Ti 4.60 -1.75 8.71; Rh 2.73 3.18 -9.10; N 4.95 0.37 8.72; Ti -2.99 4.19 8.68; Rh -4.00 -3.84 -8.73; N 4.22 -3.85 8.70; Rh 5.46 -1.51 -8.85; Ti -5.43 2.50 8.70; Rh 4.06 -3.76 -9.12; Rh -5.34 3.13 -8.71; Ti 3.61 5.04 8.71; N 0.43 -0.83 10.76; Ti 0.78 1.29 10.81; N -1.27 1.68 10.78; Ti -1.61 -0.49 10.86; N -5.07 4.61 8.75; Ti 2.50 -1.32 10.79; N 2.88 0.76 10.77; N 1.16 3.34 10.65; Ti 0.10 -3.03 10.81; N -1.99 -2.56 10.80; N -3.72 -0.04 10.74; N 2.14 -3.39 10.76; Ti -0.87 3.80 10.81; Ti -3.31 2.06 10.89; Ti 3.19 2.89 10.81; Ti -4.11 -2.10 10.90; N 4.58 -1.79 10.79; Ti 4.93 0.41 10.84; N -2.97 4.21 10.81; Ti 4.21 -3.92 10.80; N -5.46 2.48 10.82; N 3.59 5.00 10.81; Ti -5.09 4.63 10.89"}, "run_times": ["relaxations with the learned potential PET-MAD, which propose the guest's sites, 3 runs (108 to 184 atoms): 104 to 289 s each on 16 vCPUs (AMD EPYC, Intel Xeon).", "r²SCAN relaxation, 4 runs (108 to 109 atoms): 135 to 565 s each on 8 vCPUs (AMD EPYC).", "r²SCAN single point, with a search for lower electronic states, in the DFT code, 2 runs (108 to 184 atoms): 35 to 170 s each on one H200.", "r²SCAN single point, with a search for lower electronic states, in the DFT code, 9 runs (108 to 184 atoms): 290 to 4,008 s each on 16 vCPUs (AMD EPYC, Intel Xeon).", "PBEsol stresses of the perfect crystal, for its lattice, in the DFT code (1 atoms): 6 s on 16 vCPUs (AMD EPYC).", "PBEsol single point, with a search for lower electronic states, in the DFT code (108 atoms): 209 s on 16 vCPUs (Intel Xeon).", "PBEsol single point, with a search for lower electronic states, in the DFT code, 4 runs (108 to 185 atoms): 25 to 43 s each on one H100.", "RPBE stresses of the perfect crystal, for its lattice, in the DFT code (1 atoms): 5 s on 16 vCPUs (AMD EPYC).", "RPBE single point, with a search for lower electronic states, in the DFT code (108 atoms): 642 s on 16 vCPUs (Intel Xeon).", "RPBE single point, with a search for lower electronic states, in the DFT code, 3 runs (108 to 184 atoms): 24 to 46 s each on one H200.", "r²SCAN relaxation, 9 runs (184 atoms): 247 to 876 s each on 16 vCPUs (AMD EPYC, Intel Xeon, Intel Xeon 6975P-C, Intel Xeon Platinum 8259CL, Intel Xeon Platinum 8488C).", "PBEsol single point, with a search for lower electronic states, in the DFT code, 2 runs (184 atoms): 29 to 42 s each on one H200.", "RPBE single point, with a search for lower electronic states, in the DFT code, 3 runs (184 to 185 atoms): 34 to 51 s each on one H100.", "r²SCAN relaxation (184 atoms): 18 s on one H200.", "r²SCAN relaxation, 4 runs (184 to 185 atoms): 17 to 68 s each on one H100.", "r²SCAN single point, with a search for lower electronic states, in the DFT code, 3 runs (184 to 185 atoms): 144 to 159 s each on one H100."]}